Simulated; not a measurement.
{"formula": "IrPd3Ge4", "space_group": "Pm", "property": "optical response and colour of a metal", "method": {"name": "r²SCAN", "program": "dft", "known_error": "In our tests on 21 metals, its reflectance near 633 nm missed the measured one by 4 percentage points in the median, but by 19 to 28 in copper, TiN and AuAl₂, and in an earlier test by 38 in VN."}, "notes": ["The spectrum is that of independent particles, without local fields or spin–orbit coupling. The free electrons' damping isn't calculated, but taken as 0.1 eV. The transitions between bands are smeared by 0.1 eV, and their lifetimes, which would smooth peaks and dips, are left out.", "A reflectance is a flat surface's at normal incidence, and the colour is that of its mirror reflection in daylight. They and ε are means over polarisations. The film is free-standing and has that mean ε, and the sunlight is AM1.5G. The sphere is far smaller than the wavelength, and a value for a range is a mean over photon energy.", "The lowest plasmon is taken as the first energy at which ε₁ rises through zero with an ε₂ under 2, or under 5 if that zero is sharp. The strongest peak of energy loss can lie far higher. Over 8 eV ε₁ often grazes zero, so the plasmon can be many eV wide, and another zero could have counted. Its energy hasn't been tested against measurement."], "values": {"unscreened_plasma_energy_of_free_electrons_eV": 3.92, "least_unscreened_plasma_energy_over_polarisations_eV": 2.94, "polarisation_of_plasmon_and_onset": "in the direction in which the crystal conducts best", "lowest_plasmon_eV": 18.42, "interband_onset_eV": null, "reflectance_percent": {"450 nm": 50, "550 nm": 51, "633 nm": 51, "650 nm": 51}, "permittivity_at_633_nm": {"ε1": 5.5, "ε2": 21}, "interband_ε2": {"0.5 eV": 48, "0.75 eV": 32, "1 eV": 21, "1.25 eV": 24, "1.5 eV": 24, "2 eV": 21, "3 eV": 16, "5 eV": 10}, "colour_CIELAB": {"L*": 77, "a*": -1, "b*": 1, "C*": 1}, "sunlight_absorbed_by_an_opaque_piece_percent": 46, "daylight_through_a_10_nm_film_percent": 22, "width_of_hyperbolic_range_eV": 0.0, "absorption_of_a_small_sphere_in_water_um2_per_um3": {"400 to 700 nm": 13, "700 to 1350 nm": 5.2}, "mean_interband_ε2_from_800_to_2500_nm": 28}, "structure": {"cell": {"a": 5.708, "b": 3.573, "c": 6.258, "beta": 90.2}, "sites": [["Ir", "1a", 0, 0, 0], ["Pd", "1a", 0.4972, 0, 0.1191], ["Pd", "1b", 0.0032, 0.5, 0.6126], ["Pd", "1b", 0.5013, 0.5, 0.5036], ["Ge", "1a", 0.3123, 0, 0.7333], ["Ge", "1a", 0.8196, 0, 0.3821], ["Ge", "1b", 0.1796, 0.5, 0.225], ["Ge", "1b", 0.7007, 0.5, 0.8937]], "relaxed_in": "r²SCAN", "starting_structure": "a calculated one from the Open Quantum Materials Database"}, "ground_state": {"method": "r²SCAN", "program": "dft", "energy_above_hull_meV_per_atom": 0, "magnetic_order": "none"}, "notes_on_the_results": {"notes": ["The free electrons' plasma energy is 3.92 eV (4.5 along b, 4.2 nearly perpendicular to the bc plane and 2.9 at 3° from c). The plasmon is given for light polarised in the direction in which the crystal conducts best. That polarisation's ε₁ first rises through zero at 1.17 eV, but with an ε₂ of 28 that is too damped to count as a plasmon. The lowest zero that is sharp, or has little loss, is the plasmon at 18.42 eV.", "For light polarised in the direction in which the crystal conducts best, the ε₂ of the transitions between bands is already over 1 at 0.3 eV, the lowest energy that is looked at, so no onset is given. A clear window, in which it stays under 1 just above the plasmon, is looked for only where the plasmon lies under 5 eV.", "At 633 nm, depending on the polarisation, the reflectance runs from 47 to 55%, a contrast of 8 points.", "The absorption of a small sphere of it in water has no strong, clear peak between 0.5 and 5 eV, but rises to 47 μm² per μm³ by 5 eV. The sphere's plasmon needs ε₁ near −3.5 and a small ε₂.", "From 2.09 eV to 4.78 eV, ε₁ is negative for one polarisation and positive for another, and that is the widest of several such stretches. But to count as hyperbolic it has to be larger in size than ε₂ in both, and no such range is 0.05 eV wide. Within that stretch it comes nearest at 3.08 eV, where ε is −2.0 + 14i along b and 3.3 + 19i at 13° from a."]}, "run_times": {"this_property": ["r²SCAN single point with independent-particle optics (8 atoms, 450 k-points, 225-point k-mesh for the optics, 124 bands, k·p interpolation between the k-points): 2.2 min on 4 vCPUs (AMD EPYC)."]}}